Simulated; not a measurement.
{"material": "amorphous Ta₂O₅", "defect": "P in place of Ta", "method": "These results are calculated by density functional theory, in the hybrid HSE06 unless a key names another functional. The film is modelled by 6 periodic cells, with no surface, which were chosen from 8 for a low energy and a wide gap. First the learned potential PET-MAD-S 1.6 quenched them from the melt at about 70 K/ps, with springs to keep hot anions from pairing. r²SCAN then aged each by keeping whichever of over 100 local disturbances lowered it, and r²SCAN+rVV10 relaxed it to zero stress. Plain r²SCAN then relaxed its atoms once more. Each site is a random Ta atom of a cell. The film only relaxes about the defect, and isn't melted or annealed with it, so an impurity that was there during growth may be bonded otherwise. Our plane-wave PAW DFT code relaxed each charge at fixed volume and spin, first in r²SCAN (500 eV) from distorted starts and from the neighbouring charges' structures, and then in HSE06 (450 eV) from the best of those, at Γ. Spin–orbit coupling and zero-point motion are left out. Charged cells have Kumagai and Oba's correction, and vertical levels that of Gake et al., both in our own code, with the film's dielectric constants from perturbation theory in r²SCAN, at Γ in one to three of its cells.", "known_error": "In our tests, mostly on vacancies, H and main-group guests in oxides and nitrides, a site's thermodynamic level in HSE06 moved by 0.05 eV in VASP at the same structures (root mean square), by 0.2 in a cell four times as large, and by 0.2 with 60% more starts, which moved a mean of six sites by 0.1. Most hardly moved, and a few by 1 eV or more. Those starts moved HSE06's vertical levels by 0.4 eV, and formation energies in both HSE06 and r²SCAN by 0.2, apart from two sites in Si₃N₄. Where we compared them, HSE06's gaps of such cells lay from about 1.5 eV under measured ones (SiO₂ and AlN) to about 1 over (Nb₂O₅), so whether a level near an edge is in a real film's gap isn't settled.", "check_against_measurements": "In HSE06, eleven vertical levels in amorphous oxides were 0.9 eV from measured absorption, photoemission and detrapping energies (root mean square), which misses our bar of 0.6, though an absorption also has the attraction that these leave out. The error in a change was 1.2 eV, against 2.1 for predicting none. HSE06's thermodynamic levels in two silicate glasses failed against redox potentials in melts: under 80% of pairs were in order, and changes were worse than predicting none. A melt compensates each charge and these cells don't, and the errors follow the defect's charge, by about 1 eV for each unit.", "definitions": "A level is the Fermi level at which two relaxed charges are equal in energy, whatever barrier lies between them. A vertical level keeps the atoms of its first charge, and has no attraction between electron and hole. Each method's edges are its own highest filled and lowest empty levels of the same cell with nothing added. They can be tail states, and they and the film's own traps can lie on the miscoordinated atoms that a fast quench leaves. U is the level at which a charge gains an electron less that at which it loses one. It is given only at sites where every carrier is on or beside the defect, and the spin on the P changes in both steps with no bond between anions made or broken, so its mean needn't be the difference of the mean levels. A carrier counts as spread if under about half of it lies in a sphere of 15 atoms' volume. So small a cell can't hold a shallow, hydrogen-like state. A state with no unpaired electron is spin-restricted. Each method has its own state of each charge, which is the lowest that it found, except that one with a spread carrier has to be 0.7 eV lower to count, and one with a carrier trapped elsewhere 0.5 eV. Charges that weren't tried can be lower, as the film itself can trap further carriers. A bond is any contact within 0.45 Å of the covalent radii's sum that no third atom bridges at over 80°. Formation energies have the Fermi level at the method's own valence edge, and exchange atoms with black P and bcc Ta. They leave out what the glass itself gained, where undoing the defect shows a gain. If the P held all the change, its formal valence would be the charge plus 5. An atom's spin or share is that in its Voronoi cell.", "charges_tried": ["+1", "0", "−1", "−2"], "site": "1 of 6", "place_angstrom": [4.39, 11.24, 7.65], "bonds_of_the_Ta_that_was_there_in_r2scan": "O at 1.78, O at 1.90, O at 1.96, O at 1.98, O at 2.07, O at 2.70 Å", "the_host_cells_atoms_by_number_of_bonds_in_r2scan": {"O": {"2": 53, "3": 22}, "Ta": {"5": 9, "6": 20, "7": 1}}, "structure_before_relaxing_made_from_the_r2scan_host": {"lattice_angstrom": [[11.413, -0.349, -0.217], [-0.349, 11.32, 0.13], [-0.217, 0.13, 11.125]], "positions_angstrom": {"O1": [8.39, 8.03, 9.64], "O2": [5.21, 3.06, 1.51], "O3": [7.69, 10.3, 8.72], "O4": [4.25, 1.83, 8.13], "O5": [6.27, 1.08, 4.28], "O6": [5.85, 6.81, 9.1], "O7": [4.13, 5.44, 6.31], "O8": [10.69, 1.02, 4.06], "O9": [8.63, 0.53, 6.04], "O10": [5.92, 9.08, 10.5], "O11": [3.2, 9.25, 10.87], "O12": [-0.06, 3.34, 7.17], "O13": [9.57, 10.36, 0.02], "O14": [6.86, 10.73, 1.04], "O15": [0.57, 10.47, 2.25], "O16": [1.5, 1.7, 1.94], "O17": [8.65, 8.27, 1.44], "O18": [6.28, 3.87, 9.94], "O19": [6.14, 5.51, 0.68], "O20": [3.11, 7.39, 8.04], "O21": [9.28, 5.94, 2.8], "O22": [1.87, -0.03, 10.65], "O23": [9.98, 3.54, 9.46], "O24": [7.25, 4.32, 3.04], "O25": [9.88, 3.52, 2.8], "O26": [8.43, 2.85, 4.96], "O27": [3.79, 1.83, 3.54], "O28": [4.26, 0.06, 5.82], "O29": [0.79, 9.4, 8.11], "O30": [2.76, 4.32, 2.14], "O31": [4.85, 0.27, 10.2], "O32": [7.99, 2.65, 7.74], "O33": [5.07, 8.6, 1.82], "O34": [8.62, 4.3, 0.26], "O35": [10.56, 4.83, 5.13], "O36": [10.38, 7.06, 7.51], "O37": [-0.1, 9.56, 10.89], "O38": [4.64, -0.11, 1.82], "O39": [7.36, 7.9, 7.12], "O40": [9.51, 7.58, 5.26], "O41": [2.03, 5.76, 4.74], "O42": [10.84, 8.05, 3.03], "O43": [1.51, 5.67, 7.2], "O44": [3.31, 2.27, -0.01], "O45": [3.38, 6.04, 10.67], "O46": [-0.06, 10.22, 5.11], "O47": [5.37, 9.81, 4.08], "O48": [7.79, 2.05, 1.37], "O49": [1.08, 4.5, 9.56], "O50": [0.58, 5.94, 2.25], "O51": [5.66, 3.14, 6.14], "O52": [4.26, 6.37, 3.05], "O53": [8.23, 5.36, 8.29], "O54": [10.3, 0.76, 1.53], "O55": [6.51, 0.71, 7.27], "O56": [1.75, 1.97, 8.68], "O57": [1.31, 8.18, 5.63], "O58": [0.87, 3.44, 4.14], "O59": [4.16, 7.89, 5.22], "O60": [0.0, 1.75, 10.65], "O61": [-0.08, 3.71, 1.16], "O62": [7.08, 7.5, 3.71], "O63": [2.76, 10.75, 8.67], "O64": [1.24, 7.51, 9.92], "O65": [10.34, 6.47, 0.13], "O66": [8.16, 1.45, 9.95], "O67": [2.15, 7.98, 2.87], "O68": [8.76, 9.84, 3.85], "O69": [7.89, 5.47, 5.55], "O70": [9.85, 9.88, 6.76], "O71": [5.2, 9.53, 7.87], "O72": [10.32, 0.97, 8.2], "O73": [2.59, 10.44, 4.03], "O74": [3.85, 4.58, 8.75], "O75": [2.52, 3.27, 6.22], "Ta76": [1.1, 9.34, 3.69], "Ta77": [3.37, 2.61, 1.91], "Ta78": [4.61, 0.02, 3.74], "Ta79": [1.64, 9.44, 9.86], "Ta80": [-0.04, 2.52, 2.77], "Ta81": [3.16, 1.22, 9.7], "Ta82": [8.88, 4.51, 4.22], "Ta83": [5.29, 7.96, 3.55], "Ta84": [5.01, 10.03, 0.52], "Ta85": [5.13, 5.49, 10.12], "Ta86": [-0.27, 8.85, 6.7], "Ta87": [9.63, 10.88, 5.09], "Ta88": [9.72, 8.22, -0.1], "Ta89": [4.08, 3.7, 7.03], "Ta90": [6.92, 3.82, 1.33], "Ta91": [2.92, 6.97, 6.23], "Ta92": [0.11, 2.85, 9.08], "Ta93": [0.8, 4.33, 5.88], "Ta94": [10.36, 4.92, 1.32], "Ta95": [8.16, 3.8, 9.28], "Ta96": [2.38, 6.06, 2.94], "Ta97": [8.63, 6.63, 6.84], "Ta98": [8.56, 0.57, 0.56], "Ta99": [8.53, 0.69, 8.09], "Ta100": [6.61, 8.67, 8.83], "Ta101": [0.32, 0.05, 0.55], "Ta102": [9.0, 7.9, 3.32], "Ta103": [2.12, 6.02, 9.21], "Ta104": [7.01, 1.89, 5.72], "P105": [4.39, 11.24, 7.65]}}, "gap_in_hse06_ev": 4.85, "gap_in_r2scan_ev": 3.75, "levels": [{"charges": "+1/0", "above_valence_edge_in_hse06_ev": 1.18, "below_conduction_edge_in_hse06_ev": 3.67, "above_valence_edge_in_r2scan_ev": 0.51, "notes_on_hse06": ["Here a carrier lies mainly on the film's atoms beyond the defect's first neighbours at charge +1, in a trap that the film has anyway or that the defect made."]}, {"charges": "0/−1", "above_valence_edge_in_hse06_ev": 4.4, "below_conduction_edge_in_hse06_ev": 0.46, "above_valence_edge_in_r2scan_ev": 3.6, "notes_on_hse06": ["Here a carrier lies mainly on the film's atoms beyond the defect's first neighbours at charge −1, in a trap that the film has anyway or that the defect made."]}, {"charges": "−1/−2", "above_valence_edge_in_hse06_ev": 4.19, "below_conduction_edge_in_hse06_ev": 0.67, "above_valence_edge_in_r2scan_ev": 3.25, "notes_on_hse06": ["Here a carrier lies mainly on the film's atoms beyond the defect's first neighbours at charge −1, in a trap that the film has anyway or that the defect made."]}, {"charges": "0/−2", "above_valence_edge_in_hse06_ev": 4.29, "below_conduction_edge_in_hse06_ev": 0.56, "above_valence_edge_in_r2scan_ev": 3.43}], "vertical_levels": [{"from_charge": "−2", "to_charge": "−1", "above_valence_edge_in_hse06_ev": 1.3, "below_conduction_edge_in_hse06_ev": 3.55}], "states_in_hse06": [{"charge": "+1", "unpaired_electrons": 1, "carriers": "some trapped elsewhere in the film", "lowest_of_the_charges_tried_at_fermi_levels": "below 1.18 eV", "formation_energy_in_r2scan_ev": 1.72, "correction_included_in_hse06_ev": -0.12, "bonds_of_the_added_P": "O at 1.51, O at 1.52, O at 1.53, O at 1.56 Å", "atoms_with_most_spin": [{"atom": "O47", "spin": 0.84, "from_the_added_atom_angstrom": 3.5, "bonds": "Ta at 2.04, Ta at 2.09 Å"}], "unpaired_electrons_tried_in_either_method": [1], "starts": {"HSE06": 3, "r²SCAN": 9}, "largest_force_ev_per_angstrom": 0.041, "relaxed_positions_of_atoms_that_moved_over_0.15_angstrom": {"O1": [8.31, 8.11, 9.77], "O4": [4.34, 2.44, 8.38], "O5": [6.15, 1.09, 4.38], "O7": [4.18, 5.59, 6.21], "O10": [5.75, 9.16, 10.32], "O12": [0.07, 3.26, 7.12], "O17": [8.6, 8.32, 1.58], "O22": [1.79, -0.14, 10.48], "O23": [10.04, 3.47, 9.29], "O27": [3.73, 1.83, 3.37], "O28": [4.45, -0.38, 5.77], "O29": [1.0, 9.51, 8.21], "O31": [4.72, 0.37, 10.53], "O32": [7.86, 2.53, 7.75], "O36": [10.48, 7.17, 7.59], "O37": [-0.11, 9.37, 11.08], "O38": [4.73, -0.26, 1.98], "O39": [7.51, 7.87, 7.17], "O44": [3.23, 2.25, -0.15], "O49": [1.24, 4.38, 9.48], "O55": [6.17, 0.62, 7.24], "O56": [1.75, 1.69, 8.58], "O63": [3.57, 11.09, 8.29], "O64": [1.21, 7.33, 9.98], "O70": [9.94, 9.96, 6.85], "O71": [5.34, 9.5, 7.57], "O73": [2.47, 10.54, 4.07], "O74": [3.94, 4.88, 8.65], "Ta77": [3.29, 2.66, 1.71], "Ta78": [4.47, 0.12, 3.79], "Ta79": [1.51, 9.23, 10.03], "Ta81": [3.4, 1.3, 9.45], "Ta83": [5.27, 7.79, 3.53], "Ta86": [-0.17, 8.96, 6.81], "Ta88": [9.63, 8.24, 0.05], "Ta89": [4.15, 3.85, 6.98], "Ta92": [0.25, 2.76, 9.04], "P105": [4.69, 10.87, 7.29]}}, {"charge": "0", "unpaired_electrons": 0, "lowest_of_the_charges_tried_at_fermi_levels": "above 1.18 eV and below 4.29 eV", "formation_energy_in_r2scan_ev": 2.23, "bonds_of_the_added_P": "O at 1.50, O at 1.52, O at 1.54, O at 1.57 Å", "unpaired_electrons_tried_in_either_method": [0], "starts": {"HSE06": 1, "r²SCAN": 10}, "largest_force_ev_per_angstrom": 0.018, "relaxed_positions_of_atoms_that_moved_over_0.15_angstrom": {"O1": [8.27, 8.1, 9.75], "O4": [4.33, 2.43, 8.41], "O10": [5.75, 9.19, 10.29], "O12": [0.05, 3.24, 7.14], "O22": [1.78, -0.16, 10.48], "O23": [10.03, 3.44, 9.3], "O27": [3.84, 1.78, 3.36], "O28": [4.37, -0.26, 5.82], "O29": [0.99, 9.5, 8.19], "O31": [4.77, 0.39, 10.52], "O32": [7.85, 2.53, 7.77], "O36": [10.46, 7.17, 7.59], "O37": [-0.14, 9.38, 11.05], "O38": [4.59, -0.31, 1.91], "O49": [1.22, 4.37, 9.5], "O55": [6.15, 0.62, 7.27], "O56": [1.75, 1.69, 8.6], "O63": [3.54, 11.07, 8.34], "O64": [1.18, 7.33, 10.0], "O65": [10.19, 6.45, 0.19], "O71": [5.31, 9.52, 7.53], "O74": [3.91, 4.87, 8.67], "Ta79": [1.5, 9.22, 10.01], "Ta81": [3.41, 1.28, 9.5], "Ta86": [-0.19, 8.95, 6.79], "Ta88": [9.6, 8.22, 0.03], "Ta92": [0.26, 2.74, 9.06], "P105": [4.65, 10.89, 7.31]}}, {"charge": "−1", "unpaired_electrons": 1, "carriers": "some trapped elsewhere in the film", "formation_energy_in_r2scan_ev": 5.83, "correction_included_in_hse06_ev": 0.23, "bonds_of_the_added_P": "O at 1.50, O at 1.52, O at 1.54, O at 1.57 Å", "atoms_with_most_spin": [{"atom": "Ta99", "spin": 0.35, "from_the_added_atom_angstrom": 3.8, "bonds": "O at 1.82, O at 1.88, O at 2.03, O at 2.08, O at 2.08, O at 2.41 Å"}, {"atom": "Ta104", "spin": 0.27, "from_the_added_atom_angstrom": 3.4, "bonds": "O at 1.86, O at 1.88, O at 1.91, O at 2.12, O at 2.15, O at 2.20 Å"}], "other_minima": [{"uncorrected_energy_over_this_in_hse06_ev": 1.49, "unpaired_electrons": 1, "carriers": "on or beside the defect"}], "unpaired_electrons_tried_in_either_method": [1], "starts": {"HSE06": 2, "r²SCAN": 18}, "largest_force_ev_per_angstrom": 0.042, "relaxed_positions_of_atoms_that_moved_over_0.15_angstrom": {"O1": [8.28, 8.12, 9.74], "O4": [4.27, 2.43, 8.4], "O5": [6.15, 1.08, 4.45], "O7": [4.18, 5.58, 6.28], "O9": [8.48, 0.34, 6.01], "O10": [5.71, 9.17, 10.32], "O22": [1.77, -0.14, 10.48], "O27": [3.74, 1.75, 3.37], "O28": [4.34, -0.27, 5.85], "O29": [0.99, 9.5, 8.21], "O31": [4.72, 0.38, 10.51], "O32": [7.72, 2.67, 7.82], "O36": [10.45, 7.18, 7.6], "O37": [-0.13, 9.38, 11.07], "O38": [4.68, -0.25, 1.94], "O49": [1.19, 4.36, 9.46], "O55": [6.1, 0.62, 7.34], "O56": [1.68, 1.69, 8.6], "O63": [3.48, 11.06, 8.36], "O64": [1.18, 7.32, 9.99], "O65": [10.2, 6.46, 0.19], "O70": [9.98, 9.97, 6.84], "O71": [5.26, 9.51, 7.56], "O72": [10.19, 1.09, 8.07], "O74": [3.91, 4.87, 8.69], "Ta79": [1.49, 9.21, 10.03], "Ta81": [3.34, 1.28, 9.5], "Ta86": [-0.18, 8.95, 6.79], "Ta88": [9.6, 8.23, 0.03], "Ta92": [0.16, 2.73, 8.99], "Ta99": [8.41, 0.77, 8.04], "Ta104": [6.99, 1.89, 5.9], "P105": [4.6, 10.89, 7.34]}}, {"charge": "−2", "unpaired_electrons": 0, "carriers": "on or beside the defect", "lowest_of_the_charges_tried_at_fermi_levels": "above 4.29 eV", "formation_energy_in_r2scan_ev": 9.08, "correction_included_in_hse06_ev": 0.52, "bonds_of_the_added_P": "O at 1.55, O at 1.61, O at 1.64, Ta at 2.92 Å", "unpaired_electrons_tried_in_either_method": [0, 2], "starts": {"HSE06": 1, "r²SCAN": 32}, "largest_force_ev_per_angstrom": 0.023, "relaxed_positions_of_atoms_that_moved_over_0.15_angstrom": {"O4": [4.25, 2.28, 8.29], "O5": [6.12, 1.07, 4.43], "O7": [4.12, 5.67, 6.46], "O10": [5.85, 9.2, 10.42], "O20": [3.06, 7.44, 8.25], "O22": [1.82, -0.16, 10.46], "O27": [3.79, 1.74, 3.38], "O28": [4.3, -0.24, 6.03], "O31": [4.77, 0.29, 10.37], "O38": [4.64, -0.27, 1.97], "O44": [3.26, 2.11, -0.12], "O49": [1.16, 4.39, 9.49], "O51": [5.66, 3.32, 6.11], "O55": [6.57, 0.85, 7.33], "O56": [1.67, 1.71, 8.59], "O63": [2.98, 10.58, 8.49], "O64": [1.19, 7.41, 10.04], "O71": [5.11, 9.48, 7.74], "O72": [10.23, 1.09, 8.1], "O74": [3.88, 4.77, 8.8], "O75": [2.59, 3.41, 6.18], "Ta78": [4.56, -0.04, 3.91], "Ta81": [3.34, 1.18, 9.45], "Ta89": [4.11, 3.88, 7.05], "Ta91": [2.9, 7.22, 6.36], "Ta92": [0.15, 2.73, 8.99], "Ta101": [0.38, -0.03, 0.43], "Ta104": [6.9, 1.91, 5.84], "P105": [3.67, 9.92, 7.15]}}]}